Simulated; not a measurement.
{"formula": "Sr2MgSnO5", "space_group": "Cmc2_1", "property": "relaxed structure and formation energy", "method": {"name": "r²SCAN", "program": "dft", "known_error": "On oxides and halides in our tests, it missed measured formation enthalpies by 0.07 eV per atom and volumes by 1% on average. Its competing phases and elements may have used any of our builds. Put on one zero, their energies agreed within 0.13 meV per atom in nine of ten, but about one magnetic run in fifty ended in another state."}, "notes": ["The values with spin–orbit coupling rest on a further run, with no atom moved. All the others leave it out.", "The hull is built from a list of measured and predicted phases of these elements, in the same method. Most of those were relaxed by a learned potential and then loosely by DFT, which in a few left the potential's cell as it was.", "A label such as Sr1 counts that element's sites, in the structure's order.", "Our list of phases has no other structure of this formula, so none was compared.", "The gap in r²SCAN is typically 20 to 30% too narrow, by our tests."], "structure": {"cell": {"a": 3.326, "b": 13.493, "c": 11.055}, "sites": [["Sr", "4a", 0, 0.0913, 0], ["Sr", "4a", 0, 0.1382, 0.3762], ["Mg", "4a", 0, 0.4681, 0.2242], ["Sn", "4a", 0, 0.2161, 0.6567], ["O", "4a", 0, 0.064, 0.6375], ["O", "4a", 0, 0.2747, 0.0297], ["O", "4a", 0, 0.3069, 0.2744], ["O", "4a", 0, 0.3667, 0.6795], ["O", "4a", 0, 0.4945, 0.8922]], "relaxed_in": "r²SCAN", "before_relaxation": {"source": "a calculated one from the Alexandria database", "space_group": "Cmc2_1", "cell": {"a": 3.373, "b": 13.639, "c": 11.334}, "sites": [["Sr", "4a", 0, 0.0858, 0], ["Sr", "4a", 0, 0.1389, 0.363], ["Mg", "4a", 0, 0.4599, 0.2222], ["Sn", "4a", 0, 0.2179, 0.6436], ["O", "4a", 0, 0.0647, 0.6326], ["O", "4a", 0, 0.2721, 0.0166], ["O", "4a", 0, 0.3043, 0.26], ["O", "4a", 0, 0.3681, 0.671], ["O", "4a", 0, 0.4947, 0.885]]}}, "values": {"formation_energy_eV_per_atom": -2.608, "energy_above_hull_meV_per_atom": 108, "cohesive_energy_eV_per_atom": 5.14, "band_gap_eV": 2.81, "gap_is_direct": false, "least_direct_gap_eV": 2.96, "density_g_per_cm3": 5.33, "volume_Å3_per_atom": 13.78, "magnetic_order": "none", "formation_energy_with_spin_orbit_eV_per_atom": -2.605, "band_gap_with_spin_orbit_eV": 2.81, "least_direct_gap_with_spin_orbit_eV": 2.95, "dimensions_of_bonding": 3, "is_polar": true, "nearest_neighbours_Å": {"Mg–O": 1.93, "Sn–O": 2.05, "Sr–O": 2.43}, "neighbours": {"Sr1": "8 O (6 at 2.43 to 2.65 and 2 at 3.30 Å)", "Sr2": "8 O at 2.45 to 3.06 Å", "Mg": "5 O (3 at 1.93 to 1.97 and 2 at 2.25 to 2.28 Å) [MgO₅ trigonal bipyramid]", "Sn": "6 O at 2.05 to 2.18 Å [SnO₆ octahedron, angles 79 to 102°]", "O1": "2 Mg at 1.97 Å, 1 Sn at 2.06 Å and 2 Sr at 2.59 and 3.06 Å", "O2": "2 Sn at 2.18 Å (99° apart) and 3 Sr (1 at 2.50 and 2 at 2.65 Å)", "O3": "2 Sn at 2.13 Å, 1 Mg at 2.25 Å and 3 Sr (1 at 2.54 and 2 at 3.30 Å)", "O4": "1 Sn at 2.05 Å, 1 Mg at 2.28 Å and 4 Sr (2 at 2.65 and 2 at 2.74 Å)", "O5": "1 Mg at 1.93 Å and 4 Sr (2 at 2.43 and 2 at 2.45 Å)"}, "shortest_distances_of_other_pairs_Å": {"Mg–Sn": 3.08, "Sr–Sn": 3.27, "Sr–Mg": 3.29, "Sr–Sr": 3.33, "Mg–Mg": 3.33, "Sn–Sn": 3.33}, "lowest_mixture_of_other_formulas": [{"formula": "Sr2SnO4", "space_group": "P4_2/ncm", "share_of_atoms": 0.778, "formation_energy_eV_per_atom": -2.642, "structure_is_from": "the Materials Project"}, {"formula": "MgO", "space_group": "Fm-3m", "share_of_atoms": 0.222, "formation_energy_eV_per_atom": -2.973, "structure_is_from": "the Materials Project"}], "energy_above_that_mixture_meV_per_atom": 108}, "notes_on_the_results": {"notes": ["DFT reaches this structure both by itself and after a learned potential has taken the relaxation's first steps. No distortion of lower symmetry was looked for, except any that an order of spins or orbitals brings, so the crystal may be unstable against one.", "Through its 8 O, Sr1 shares faces with 3 Sr, edges with 3 Sr, 4 Mg and 3 Sn, and corners with 4 Sr and 3 Sn. Through its 8 O, Sr2 shares faces with 3 Sr and 1 Sn, edges with 3 Sr, 2 Mg and 2 Sn, and corners with 4 Sr, 3 Mg and 2 Sn. Through its 5 O, Mg shares edges with 6 Sr and 2 Sn, and corners with 3 Sr, 2 Mg (Mg–O–Mg 115°) and 1 Sn. Through its 6 O, Sn shares a face with 1 Sr, edges with 5 Sr, 2 Mg and 2 Sn, and corners with 5 Sr and 1 Mg.", "The formation energy is relative to fcc Sr (ferromagnetic in r²SCAN, unlike the real metal; the moments lower that metal by about 8 meV per Sr atom), hcp Mg, grey Sn and O₂ molecules.", "No moments survive from a start with parallel spins.", "The band gap is indirect, from the zone-boundary point k = (0, 1, 0) to Γ. The least direct gap lies at Γ. Here k is in the reciprocal axes of the conventional cell."]}, "run_times": {"relaxation_and_ground_state": ["The learned potential PET-MAD, first guess at the structure, which DFT may not use (18 atoms): 19 s on 4 vCPUs (AMD EPYC).", "r²SCAN single point, 4 runs (18 atoms): from 13 s (24 k-points) to 30 s (180 k-points) on 4 vCPUs (AMD EPYC), summing to 90 s.", "r²SCAN relaxation (18 atoms, 48 k-points, 6 steps): 8 s on 16 vCPUs (AMD EPYC).", "r²SCAN relaxation (18 atoms, 24 k-points, 6 steps): 21 s on 4 vCPUs (AMD EPYC).", "r²SCAN single point with band energies (18 atoms, 48 k-points, bands at 70 k-points): 14 s on 16 vCPUs (AMD EPYC).", "r²SCAN single point with band energies (18 atoms, 48 k-points, bands at 8 k-points): 21 s on 4 vCPUs (AMD EPYC).", "r²SCAN+SOC single point with band energies (18 atoms, 24 k-points, bands at 11 k-points): 18 s on 16 vCPUs (AMD EPYC).", "Together these used 21 vCPU-minutes."]}}